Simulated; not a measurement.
{"formula": "LaCu2GaSi", "space_group": "P4/nmm", "property": "optical response and colour of a metal", "method": {"name": "r²SCAN", "program": "dft", "known_error": "In our tests on 21 metals, its reflectance near 633 nm missed the measured one by 4 percentage points in the median, but by 19 to 28 in copper, TiN and AuAl₂, and in an earlier test by 38 in VN."}, "notes": ["The spectrum is that of independent particles, without local fields or spin–orbit coupling. The free electrons' damping isn't calculated, but taken as 0.1 eV. The transitions between bands are smeared by 0.1 eV, and their lifetimes, which would smooth peaks and dips, are left out.", "A reflectance is a flat surface's at normal incidence, and the colour is that of its mirror reflection in daylight. They and ε are means over polarisations. The film is free-standing and has that mean ε, and the sunlight is AM1.5G. The sphere is far smaller than the wavelength, and a value for a range is a mean over photon energy. The dip is the lowest clear local minimum from 390 to 750 nm, and its place is only rough.", "r²SCAN puts the filled d bands of Cu too high, so any transitions from them begin too low, in a true metal by some tenths of an eV. r²SCAN misplaces the f levels of La, so the transitions from or to them are unreliable.", "The lowest plasmon is taken as the first energy at which ε₁ rises through zero with an ε₂ under 2, or under 5 if that zero is sharp. The strongest peak of energy loss can lie far higher. Over 8 eV ε₁ often grazes zero, so the plasmon can be many eV wide, and another zero could have counted. Its energy hasn't been tested against measurement."], "structure": {"origin_choice": 2, "cell": {"a": 4.18, "c": 10.073}, "sites": [["La", "2c", 0.25, 0.25, 0.2406], ["Cu", "2a", 0.75, 0.25, 0], ["Cu", "2c", 0.25, 0.25, 0.6377], ["Ga", "2b", 0.75, 0.25, 0.5], ["Si", "2c", 0.25, 0.25, 0.875]], "relaxed_in": "r²SCAN", "starting_structure": "a guess, made by putting other elements into another crystal's structure, and relaxing or resizing it with learned potentials"}, "values": {"unscreened_plasma_energy_of_free_electrons_eV": 5.15, "least_unscreened_plasma_energy_over_polarisations_eV": 4.64, "polarisation_of_plasmon_and_onset": "across c", "lowest_plasmon_eV": 14.22, "interband_onset_eV": null, "reflectance_percent": {"450 nm": 44, "550 nm": 46, "633 nm": 49, "650 nm": 48}, "permittivity_at_633_nm": {"ε1": -0.98, "ε2": 15}, "dip_in_reflectance": {"wavelength_nm": 420, "reflectance_percent": 44}, "interband_ε2": {"0.5 eV": 53, "0.75 eV": 30, "1 eV": 21, "1.25 eV": 16, "1.5 eV": 14, "2 eV": 14, "3 eV": 13, "5 eV": 8.5}, "plasmonic_quality_−ε1/ε2_at_633_nm": 0.07, "colour_CIELAB": {"L*": 74, "a*": 1, "b*": 2, "C*": 2}, "sunlight_absorbed_by_an_opaque_piece_percent": 42, "daylight_through_a_10_nm_film_percent": 32, "width_of_hyperbolic_range_eV": 0.0, "absorption_of_a_small_sphere_in_water_um2_per_um3": {"400 to 700 nm": 18, "700 to 1350 nm": 8.0}, "mean_interband_ε2_from_800_to_2500_nm": 25}, "ground_state": {"method": "r²SCAN", "program": "dft", "energy_above_hull_meV_per_atom": 0, "magnetic_order": "none"}, "notes_on_the_results": {"notes": ["The free electrons' plasma energy is 5.15 eV (5.4 across c and 4.6 along c). The plasmon is given for light polarised across c, where the crystal conducts best. That polarisation's ε₁ first rises through zero at 2.65 eV, but with an ε₂ of 13 that is too damped to count as a plasmon. The lowest zero that is sharp, or has little loss, is the plasmon at 14.22 eV.", "For light polarised across c, the ε₂ of the transitions between bands is already over 1 at 0.3 eV, the lowest energy that is looked at, so no onset is given. A clear window, in which it stays under 1 just above the plasmon, is looked for only where the plasmon lies under 5 eV.", "At 633 nm, by axis, ε is −2.3 + 17i across c and 1.6 + 9.6i along c. Depending on the polarisation, it reflects 54% across c and 39% along c, a contrast of 15 points.", "The absorption of a small sphere of it in water has no strong, clear peak between 0.5 and 5 eV, but rises to 59 μm² per μm³ by 5 eV. The sphere's plasmon needs ε₁ near −3.5 and a small ε₂.", "From 3.08 eV to 4.14 eV, ε₁ is negative for one polarisation and positive for another, and that is the widest of several such stretches. But to count as hyperbolic it has to be larger in size than ε₂ in both, and no such range is 0.05 eV wide. Within that stretch it comes nearest at 3.21 eV, where ε is −2.4 + 13i across c and 2.3 + 12i along c."]}, "run_times": {"this_property": ["r²SCAN single point with independent-particle optics (10 atoms, 384 k-points, 77 empty bands, k·p interpolation between the k-points): 26 min on 4 vCPUs (AMD EPYC)."]}}